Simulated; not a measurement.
{"property": "XPS core-level shifts at a defect", "host": "hexagonal La₂O₃", "formula": "La2O3", "space_group": "P-3m1", "defect": "an interstitial H", "symbol": "H_i(+1)", "charge": 1, "series": ["Core-level shifts of the host's atoms around an interstitial guest in hexagonal La₂O₃"], "method": "Every value is calculated by DFT, and not measured, in the plane-wave PAW program VASP 6.6.1. The cell has 120 sites, on a lattice from r²SCAN in our DFT code, with one mean-value k-point, a cutoff of 410 eV and the PAW files H, La and O. The start is the lowest state of this charge in an earlier search of many sites, shapes and spins, in r²SCAN and HSE06. Its relaxation is in the meta-GGA r²SCAN, as a closed shell. That state's bonds, charges and core levels are used to choose at most three atoms, within 5.5 Å of the defect. On that structure, r²SCAN, the screened hybrid HSE06 and the GGA PBEsol give each one's binding energy as the difference of two total energies (ΔSCF), without and with a whole core hole. Its electron leaves the cell, the valence electrons relax, and the atoms and the other core electrons are held. The hole has no spin, and there is no spin–orbit coupling. Such an energy holds a constant of the PAW file, so only its shift is given, from a reference in the same supercell. Our own code aligns each cell with the perfect one by its far atoms' core levels, and takes out the potential of a charged defect's images, as Kumagai and Oba's point charges (Phys. Rev. B 89, 195205) in the crystal's calculated static permittivity. Bader charges are from critic2, with the smooth valence density summed in the whole density's basins, so they can differ from all-electron ones. The warm-ups start from neutral atoms' density, which in a charged cell draws a harmless warning from VASP's mixer (BRMIX).", "definitions": "A positive shift is to a higher binding energy. It's that between two peaks of one sample, with one Fermi level, in the limit of few defects. A defect that moves the Fermi level also moves all the peaks together, which isn't counted. A charged defect's own potential is counted, with no screening by free carriers or by a nearby defect of the other sign. The initial-state part is from the Kohn–Sham core level in the ground state, and the screening part is the rest, which is negative where the electrons screen the hole better than at the reference. The final state is the one that an SCF with a closed shell reached, and there are no satellites, widths or intensities. Few atoms lie beside a dilute defect, so a shift doesn't show that its peak could be seen. A small v is a vacancy.", "lab_check": "This method missed its lab check, whose mark was a mean miss of 25%. On 36 shifts of a host's atom with one or two known bonds changed, r²SCAN's mean miss was 0.63 eV, or 56% of the measured shifts' mean size (59% in HSE06 and 52% in PBEsol). Of the 34 that were measured at 0.3 eV or more, it gave 33 the right sign and 1 almost no shift, but it gave the smaller shift of Si–H in silicon the wrong sign. All are lines of O, C, Si, Ge or As, so no metal's line was checked, and none was measured at a lone defect in a bulk crystal. They are of the same bond at a surface, at an interface or in a film, where its strain, screening and charge differ. Our shift was too large in 13 of the 14 where our defect was charged (mostly O–H), and too small in 15 of the 22 where it was neutral. On 6 shifts between two forms of a guest, mostly in heavily doped or implanted samples, r²SCAN's mean miss was 2.55 eV (89%), with every sign right. Most of that miss is from two shifts in SiO₂ between forms of opposite charge, which it made about 2.5 times too large.", "known_error": "In our tests in r²SCAN, a cell about twice as large moved 35 shifts at 16 charged defects by a mean 0.02 eV (1.5% of their mean size) and at most 0.08, and 12 shifts at 6 neutral ones by a mean 0.04 eV (6%) and at most 0.15, at a deep defect in silicon. A cutoff of 600 eV with harder PAW files for the light elements moved 20 shifts by a mean 0.01 eV (0.7%). Like atoms' core levels in the perfect cells differ by up to 0.04 eV, and mostly by under 0.01, so a shift of under 0.1 eV means little. Searching 61 defects again, with three times the random moves, found a lower state at 7 of their 183 stable charges (4%).", "notes": ["H has no core level."], "lines": [{"line": "O 1s", "atom": "O2", "which": "an O that is bonded to H, and is on or near a site of its own, 1.0 Å from the nearest part of the defect", "neighbours_in_r²SCAN": "1 H at 0.98 Å and 6 La at 2.72 to 3.00 Å", "Bader_charge_in_r²SCAN_e": -1.38, "against": "the line of O on the same kind of site in the perfect crystal", "shift_eV": {"r²SCAN": 2.95, "HSE06": 2.99, "PBEsol": 2.67}, "shift_from_the_mean_line_of_all_its_sites_eV": {"r²SCAN": 2.69, "HSE06": 2.73, "PBEsol": 2.41}, "agreement_between_methods": "The three methods agree on the sign. They span 0.32 eV, or 11% of their mean size.", "parts_in_r²SCAN_eV": {"initial_state": 1.93, "screening": 1.02}, "alignment_and_images_included_in_r²SCAN_eV": 0.14, "reference_sites_in_r²SCAN": [{"is_this_atom's": true, "share": 0.33, "neighbours": "6 La at 2.73 Å", "Bader_charge_e": -1.44, "shift_from_the_mean_eV": -0.26}, {"share": 0.67, "neighbours": "4 La at 2.37 to 2.45 Å", "Bader_charge_e": -1.36, "shift_from_the_mean_eV": 0.13}]}], "structure_in_r²SCAN": {"shape": "One H lies between the sites, with 1 O at 0.98 Å.", "largest_force_eV_per_Å": 0.02, "nearest_and_most_shifted_atoms": {"columns": "atom, x, y and z (Å from the defect's middle), Bader charge (e), and initial-state shift (eV; La 3d and O 1s) from its own site in the perfect crystal, or for one of the defect's own atoms from its reference", "rows": ["H1 0.000 0.000 0.000 +0.57 –", "O2 -0.505 0.277 0.787 -1.38 +1.93", "O3 1.342 -0.773 -1.247 -1.38 +0.28", "La4 -0.508 -2.224 -0.826 +2.06 +0.05", "La5 1.673 1.555 -0.829 +2.06 +0.04", "La6 1.557 -0.905 2.269 +2.08 +0.22", "O7 -0.429 2.492 -1.428 -1.37 +0.13", "O8 -2.375 -0.882 -1.428 -1.37 +0.13", "La9 -2.464 1.416 -0.819 +2.09 +0.15", "La10 -0.439 2.574 2.270 +2.10 +0.16", "La11 -2.449 -0.918 2.268 +2.10 +0.16", "O12 1.515 1.375 2.875 -1.36 +0.14", "O13 -0.434 -2.010 2.890 -1.36 +0.14", "O14 1.481 -3.201 0.704 -1.44 +0.13", "O15 3.517 0.319 0.692 -1.44 +0.12", "O16 -0.444 -2.089 -3.226 -1.36 +0.17", "La17 3.435 -1.973 -0.750 +2.09 +0.28", "La18 1.466 -0.843 -3.853 +2.09 +0.22", "O19 -0.452 -4.400 -1.494 -1.35 +0.21", "O20 3.585 2.597 -1.492 -1.35 +0.21", "O21 3.502 -2.014 2.870 -1.36 +0.19"]}, "primitive_cell_Å": ["3.9352 0.0000 0.0000", "-1.9676 3.4080 0.0000", "0.0000 0.0000 6.1270"], "supercell_matrix": [[2, 4, 0], [2, -2, 0], [-1, -2, -2]], "nearest_image_Å": 13.6}, "run_times": ["r²SCAN relaxation in VASP, with core levels and a triplet's single point (121 atoms): 2,480 s on 16 vCPUs (AMD EPYC).", "r²SCAN relaxation of the perfect cell in VASP, with core levels (120 atoms): 1,021 s on 16 vCPUs (AMD EPYC).", "r²SCAN single point in VASP, and its Bader charges in critic2, 2 runs (120 to 121 atoms): 481 to 577 s each on 16 vCPUs (AMD EPYC).", "r²SCAN single points without a core hole and with each, in VASP, from a semilocal warm-up, 2 runs (120 to 121 atoms): 913 to 2,306 s each on 16 vCPUs (AMD EPYC).", "HSE06 single point without a core hole, in VASP, from a semilocal warm-up, 2 runs (120 to 121 atoms): 1,138 to 1,659 s each on 16 vCPUs (Intel Xeon).", "HSE06 single point with a core hole, in VASP, from a semilocal warm-up, 3 runs (120 to 121 atoms): 1,027 to 1,683 s each on 16 vCPUs (AMD EPYC, Intel Xeon).", "PBEsol single points without a core hole and with each, in VASP, from a semilocal warm-up, 2 runs (120 to 121 atoms): 409 to 1,007 s each on 16 vCPUs (AMD EPYC).", "PBEsol single point without a core hole, in VASP, from a semilocal warm-up (120 atoms): 292 s on 16 vCPUs (AMD EPYC)."]}